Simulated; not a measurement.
{"formula": "MgTa2O6", "space_group": "P321", "property": "phonon spectrum", "method": {"name": "harmonic phonons by finite displacements in r²SCAN", "program": "The DFT code for the forces and phonopy 4.13 for the interpolation, with our own scripts for the force constants and sums", "known_error": "In our tests of r²SCAN on insulators without moments, the highest optical frequency at Γ, without any longitudinal shift, was typically 1.3% from the measured one (91 crystals) and the entropy at 298 K 1.2% (62), with nine in ten within about 6 and 4%, but one soft polar mode was 30% too low."}, "notes": ["The force constants are from frozen waves at 6 distinct wavevectors, on a superlattice that is at least 17 Å across.", "The LO–TO splitting is from Born charges and ε∞ found by perturbation theory with r²SCAN.", "The sums over the modes are given whether or not the crystal survives to each temperature, and leave out anharmonicity and thermal expansion.", "An instability between the calculated wavevectors could be missed, as could a weak one to a uniform strain.", "The Debye temperature is that of a Debye spectrum with the same mean frequency, and can lie far from the usual one, which rests on the sound waves.", "The dispersion's lines are in the reciprocal axes of the conventional cell, and run from Γ up to the wave that doubles the primitive cell. A point with * is interpolated, which is least sure for the lowest branches, and can make a real mode imaginary. At ζ = 0 the longitudinal modes have their shift for that direction.", "The values leave out spin–orbit coupling.", "The remaining notes are on the crystal's structure and ground state.", "In a wide-gap oxide of Ti, V, Nb, Ta, Mo or W, the gap in r²SCAN is typically 0 to 15% below the measured edge of absorption, by our tests."], "structure": {"cell": {"a": 8.681, "c": 4.549}, "sites": [["Mg", "1a", 0, 0, 0], ["Mg", "2d", "1/3", "2/3", 0.4937], ["Ta", "3e", 0.636, 0, 0], ["Ta", "3f", 0.301, 0, 0.5], ["O", "6g", 0.1017, 0.5414, 0.7379], ["O", "6g", 0.1095, 0.8793, 0.7647], ["O", "6g", 0.2109, 0.779, 0.2584]], "relaxed_in": "r²SCAN", "starting_structure": "a calculated one from the Alexandria database"}, "values": {"has_imaginary_modes": false, "highest_frequency_cm-1": 892, "optical_frequencies_at_gamma_cm-1": [72, 104, 122, 122, 132, 132, 148, 148, 150, 153, 153, 173, 198, 198, 208, 223, 240, 249, 249, 256, 256, 259, 283, 283, 295, 295, 295, 313, 317, 348, 348, 350, 353, 353, 359, 371, 371, 378, 378, 390, 390, 404, 404, 409, 423, 423, 424, 425, 437, 437, 451, 451, 463, 469, 480, 480, 483, 483, 486, 523, 528, 531, 531, 589, 589, 595, 626, 639, 639, 652, 652, 682, 702, 847, 847, 854, 854, 892], "frequencies_at_zone_boundary_cm-1": {"M": [62, 70, 80, 88, 92, 113, 121, 121, 134, 146, 151, 153, 163, 164, 176, 185, 191, 194, 218, 220, 240, 244, 269, 273, 277, 284, 299, 299, 305, 310, 310, 320, 332, 344, 346, 356, 356, 366, 370, 370, 380, 385, 386, 392, 402, 417, 419, 421, 431, 431, 441, 443, 448, 453, 454, 467, 469, 484, 484, 490, 491, 509, 513, 514, 539, 552, 596, 596, 603, 632, 636, 645, 676, 676, 689, 827, 827, 837, 865, 878, 878], "L": [76, 87, 91, 101, 105, 113, 130, 132, 137, 144, 147, 151, 158, 164, 166, 185, 193, 194, 253, 258, 268, 275, 279, 287, 293, 297, 298, 301, 302, 312, 315, 321, 326, 337, 343, 350, 351, 353, 364, 371, 375, 383, 387, 393, 400, 402, 409, 412, 416, 417, 425, 428, 439, 446, 454, 454, 469, 475, 480, 496, 498, 503, 504, 521, 529, 560, 562, 578, 598, 610, 623, 628, 661, 681, 693, 832, 833, 843, 863, 865, 870], "A": [82, 82, 98, 98, 108, 120, 126, 126, 136, 136, 142, 166, 166, 166, 174, 174, 177, 188, 253, 253, 256, 256, 270, 270, 277, 297, 298, 298, 309, 321, 321, 332, 332, 341, 341, 348, 358, 364, 364, 368, 368, 385, 385, 396, 396, 408, 420, 420, 426, 428, 428, 428, 438, 449, 462, 462, 470, 470, 486, 487, 487, 490, 504, 509, 509, 559, 565, 565, 616, 616, 638, 646, 653, 653, 703, 833, 833, 859, 862, 862, 866]}, "dispersion_cm-1": {"(ζ, 0, 0)": {"ζ = 0": [0, 0, 0, 72, 104, 122, 123, 132, 132, 148, 149, 150, 153, 153, 173, 198, 198, 208, 223, 240, 249, 256, 256, 259, 264, 283, 295, 295, 295, 313, 317, 335, 348, 349, 350, 353, 356, 359, 371, 378, 378, 387, 390, 403, 404, 409, 420, 423, 424, 425, 425, 437, 437, 451, 457, 463, 469, 480, 481, 483, 486, 506, 523, 528, 531, 558, 589, 595, 622, 626, 639, 647, 652, 682, 702, 818, 847, 848, 854, 854, 892], "ζ = 1/4*": [38, 44, 66, 72, 98, 120, 122, 129, 129, 140, 148, 151, 160, 165, 180, 190, 197, 200, 216, 234, 242, 246, 262, 269, 277, 282, 293, 298, 300, 311, 313, 331, 340, 342, 351, 353, 359, 360, 370, 376, 378, 387, 387, 397, 403, 413, 419, 423, 426, 430, 433, 439, 443, 452, 460, 461, 472, 481, 484, 485, 488, 507, 517, 522, 537, 555, 590, 597, 614, 627, 637, 648, 660, 680, 698, 820, 839, 842, 861, 864, 888], "ζ = 1/2": [62, 70, 80, 88, 92, 113, 121, 121, 134, 146, 151, 153, 163, 164, 176, 185, 191, 194, 218, 220, 240, 244, 269, 273, 277, 284, 299, 299, 305, 310, 310, 320, 332, 344, 346, 356, 356, 366, 370, 370, 380, 385, 386, 392, 402, 417, 419, 421, 431, 431, 441, 443, 448, 453, 454, 467, 469, 484, 484, 490, 491, 509, 513, 514, 539, 552, 596, 596, 603, 632, 636, 645, 676, 676, 689, 827, 827, 837, 865, 878, 878]}, "(ζ, ζ, 0)": {"ζ = 0": [0, 0, 0, 72, 104, 122, 123, 132, 132, 148, 149, 150, 153, 153, 173, 198, 198, 208, 223, 240, 249, 256, 256, 259, 264, 283, 295, 295, 295, 313, 317, 335, 348, 349, 350, 353, 356, 359, 371, 378, 378, 387, 390, 403, 404, 409, 420, 423, 424, 425, 425, 437, 437, 451, 457, 463, 469, 480, 481, 483, 486, 506, 523, 528, 531, 558, 589, 595, 622, 626, 639, 647, 652, 682, 702, 818, 847, 848, 854, 854, 892], "ζ = 1/3*": [67, 80, 80, 87, 99, 99, 129, 129, 133, 138, 150, 150, 168, 168, 177, 186, 189, 189, 223, 223, 223, 261, 261, 261, 292, 292, 294, 296, 306, 306, 312, 312, 330, 348, 348, 355, 358, 358, 366, 377, 377, 387, 391, 399, 399, 410, 410, 419, 436, 436, 440, 447, 447, 455, 461, 462, 462, 484, 487, 487, 499, 512, 512, 512, 544, 544, 596, 597, 597, 634, 634, 651, 676, 680, 680, 828, 829, 829, 875, 875, 876], "ζ = 1/2": [62, 70, 80, 88, 92, 113, 121, 121, 134, 146, 151, 153, 163, 164, 176, 185, 191, 194, 218, 220, 240, 244, 269, 273, 277, 284, 299, 299, 305, 310, 310, 320, 332, 344, 346, 356, 356, 366, 370, 370, 380, 385, 386, 392, 402, 417, 419, 421, 431, 431, 441, 443, 448, 453, 454, 467, 469, 484, 484, 490, 491, 509, 513, 514, 539, 552, 596, 596, 603, 632, 636, 645, 676, 676, 689, 827, 827, 837, 865, 878, 878]}, "(0, 0, ζ)": {"ζ = 0": [0, 0, 0, 77, 104, 122, 122, 132, 132, 148, 148, 153, 153, 154, 198, 198, 207, 208, 240, 249, 249, 256, 256, 257, 268, 283, 283, 295, 295, 313, 317, 348, 348, 350, 353, 353, 359, 371, 371, 378, 378, 379, 390, 390, 404, 404, 411, 423, 423, 424, 431, 437, 437, 451, 451, 463, 480, 480, 483, 483, 486, 509, 528, 531, 531, 567, 589, 589, 626, 639, 639, 652, 652, 682, 700, 838, 847, 847, 854, 854, 892], "ζ = 1/4": [62, 75, 80, 94, 108, 110, 113, 115, 123, 153, 156, 158, 159, 161, 176, 185, 192, 200, 223, 242, 258, 262, 267, 267, 269, 279, 289, 307, 310, 316, 322, 324, 341, 343, 351, 357, 358, 363, 370, 375, 382, 389, 393, 398, 399, 405, 411, 416, 419, 430, 436, 439, 440, 452, 454, 457, 465, 467, 482, 483, 492, 511, 514, 516, 548, 555, 567, 571, 628, 631, 633, 639, 660, 664, 704, 837, 838, 845, 857, 863, 883], "ζ = 1/2": [82, 82, 98, 98, 108, 120, 126, 126, 136, 136, 142, 166, 166, 166, 174, 174, 177, 188, 253, 253, 256, 256, 270, 270, 277, 297, 298, 298, 309, 321, 321, 332, 332, 341, 341, 348, 358, 364, 364, 368, 368, 385, 385, 396, 396, 408, 420, 420, 426, 428, 428, 428, 438, 449, 462, 462, 470, 470, 486, 487, 487, 490, 504, 509, 509, 559, 565, 565, 616, 616, 638, 646, 653, 653, 703, 833, 833, 859, 862, 862, 866]}}, "density_of_states": {"bin_width_cm-1": 50, "percent_of_modes": [0, 5, 8, 9, 3, 9, 10, 11, 11, 9, 5, 4, 4, 4, 0, 0, 4, 4]}, "mean_frequency_cm-1": 392, "mean_frequency_by_element_cm-1": {"Mg": 346, "Ta": 178, "O": 471}, "debye_temperature_of_the_mean_frequency_K": 752, "widest_gap_cm-1": 114, "branch_groups": [{"branches": 75, "range_cm-1": [0, 704], "kinetic_energy_percent": {"O": 64, "Ta": 24, "Mg": 12}}, {"branches": 6, "range_cm-1": [818, 892], "kinetic_energy_percent": {"O": 96}}], "zero_point_energy_meV_per_atom": 72.9, "vibrational_free_energy_meV_per_atom": {"50 K": 73, "100 K": 72, "200 K": 64, "298 K": 50, "600 K": -28, "1000 K": -186}, "vibrational_entropy_J_per_K_mol_atoms": {"50 K": 0.9, "100 K": 3.6, "200 K": 10.5, "298 K": 17.0, "600 K": 31.6, "1000 K": 43.7}, "isochoric_heat_capacity_J_per_K_mol_atoms": {"50 K": 2.1, "100 K": 6.3, "200 K": 14.0, "298 K": 18.3, "600 K": 22.8, "1000 K": 24.1}, "isochoric_specific_heat_at_298_K_J_per_g_K": 0.342, "mean_on_site_force_constant_N_per_m": {"Mg": 186, "Ta": 506, "O": 241}, "rms_displacement_along_one_axis_at_298_K_Å": {"Mg": 0.069, "Ta": 0.054, "O": 0.069}, "rms_displacement_along_one_axis_at_0_K_Å": {"Mg": 0.048, "Ta": 0.026, "O": 0.052}, "rms_displacement_by_axis_at_298_K_Å": {"Mg": {"c": 0.077, "perpendicular to c": 0.064}, "Ta": {"c": 0.054, "perpendicular to c": 0.055}, "O": {"c": 0.069, "perpendicular to c": 0.069}}}, "ground_state": {"method": "r²SCAN", "program": "dft", "energy_above_hull_meV_per_atom": 20, "magnetic_order": "none"}, "notes_on_the_results": {"notes": ["The optical frequencies at Γ are without the shift of the longitudinal modes, which takes none above the highest.", "The zone's boundary is listed only where a wave doubles the cell. The softest mode there has 94% of its kinetic energy on Ta, and moves the atoms mostly perpendicular to c. Ta moves furthest.", "The remaining notes are on the crystal's structure and ground state.", "The crystal lies 20 meV per atom above another structure of this formula, one built by analogy with a form of CdTa₂O₆, in space group Pbcn.", "Another structure of this formula, a measured one (COD 2002433) in space group P4_2/mnm, lies 14 meV per atom below the crystal."]}, "run_times": {"this_property": ["r²SCAN single point (27 atoms, 96 k-points): 60 s on 4 vCPUs (Intel Xeon).", "r²SCAN single point, 183 runs: from 11 s (27 atoms, 96 k-points) to 4.4 min (108 atoms, 24 k-points) on 16 vCPUs, summing to 3.7 h.", "r²SCAN DFPT permittivity and Born charges with their ground state (27 atoms, 36 k-points, further k-points of its own for the field's response): 28 s on 16 vCPUs (AMD EPYC).", "phonopy, phonon spectrum and thermal properties from given force constants (27 atoms): 21 s on 4 vCPUs (Intel Xeon).", "phonopy, phonon density of states from given force constants (27 atoms): 9 s on 4 vCPUs (Intel Xeon).", "phonopy, phonon dispersion from given force constants (27 atoms): 2 s on 4 vCPUs (Intel Xeon).", "Together these used 59 vCPU-hours."]}}